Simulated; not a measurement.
{"formula": "Ba2V3HP6O22", "space_group": "P-1", "property": "Bader charges", "method": {"name": "r²SCAN+U (U = 1 eV on V), with Bader's analysis of the density", "program": "our DFT code", "known_error": "In our tests on over 100 crystals, our DFT code's and VASP's mean charges of an element differed by 0.01 e in the median, and by about 0.3 e at most, in perchlorates, where our DFT code's match a calculation with all the electrons."}, "notes": ["Sites are numbered by element in the order of the structure's list, and are given only where an element's atoms differ by 0.05 e or more.", "A Bader charge is not an oxidation state: in a salt it's usually smaller, and in an alloy it also counts how the atoms share the space.", "Our own script averages the atoms' charges, and gives any maximum of the density on a bond between two like atoms of a non-metal or metalloid to those atoms.", "The remaining notes are on the crystal's structure and ground state.", "In our tests on oxides, the gap in r²SCAN with a U missed measured ones by 0.5 eV on average, and was about as often too wide as too narrow.", "r²SCAN+U can choose the wrong magnetic order, or give one to a crystal that really has none."], "caution": "The crystal's structure or ground state is in some doubt; see the notes after the results.", "structure": {"cell": {"a": 4.846, "b": 7.946, "c": 11.333, "alpha": 88.58, "beta": 89.42, "gamma": 87.16}, "sites": [["Ba", "2i", 0.2688, 0.9942, 0.3229], ["V", "1a", 0, 0, 0], ["V", "2i", 0.2815, 0.5051, 0.297], ["H", "1h", 0.5, 0.5, 0.5], ["P", "2i", 0.1813, 0.7052, 0.5507], ["P", "2i", 0.234, 0.3031, 0.8424], ["P", "2i", 0.4747, 0.2427, 0.0746], ["O", "2i", 0.0134, 0.436, 0.8102], ["O", "2i", 0.0799, 0.3194, 0.3743], ["O", "2i", 0.1349, 0.1235, 0.8465], ["O", "2i", 0.1313, 0.6811, 0.4188], ["O", "2i", 0.2319, 0.7981, 0.9652], ["O", "2i", 0.2718, 0.8838, 0.5702], ["O", "2i", 0.3067, 0.0845, 0.0922], ["O", "2i", 0.3247, 0.3532, 0.9718], ["O", "2i", 0.4095, 0.5659, 0.5863], ["O", "2i", 0.4628, 0.3403, 0.1862], ["O", "2i", 0.4901, 0.307, 0.7619]], "relaxed_in": "r²SCAN+U (U = 1 eV on V)", "starting_structure": "a calculated one from the Materials Project"}, "values": {"mean_charges_e": {"Ba": 1.71, "V": 2.07, "H": 0.66, "P": 3.89, "O": -1.53}, "charges_of_unlike_sites_e": {"O1": -1.48, "O2": -1.52, "O3": -1.54, "O4": -1.54, "O5": -1.5, "O6": -1.58, "O7": -1.52, "O8": -1.6, "O9": -1.48, "O10": -1.53, "O11": -1.51}, "mean_basin_volumes_Å3": {"Ba": 25.3, "V": 7.9, "H": 1.0, "P": 2.8, "O": 15.5}}, "ground_state": {"method": "r²SCAN+U", "program": "our DFT code", "energy_above_hull_meV_per_atom": 0, "magnetic_order": "ferromagnetic", "kind_of_order_is_decided_in_this_method": false}, "notes_on_the_results": {"notes": ["The remaining notes are on the crystal's structure and ground state.", "The magnetic order is undecided, since the lowest states are too close to rank with confidence."]}, "run_times": {"this_property": ["Our DFT code, r²SCAN+U single point with Bader charges (34 atoms, 128 k-points, spin-polarised): 2.6 min on 16 vCPUs (AMD EPYC)."]}}